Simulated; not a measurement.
{"formula": "CaPt2Al", "space_group": "P6_3/mmc", "property": "Bader charges", "method": {"name": "r²SCAN, with Bader's analysis of the density", "program": "our DFT code", "known_error": "In our tests on over 100 crystals, our DFT code's and VASP's mean charges of an element differed by 0.01 e in the median, and by about 0.3 e at most, in perchlorates, where our DFT code's match a calculation with all the electrons."}, "notes": ["A Bader charge is not an oxidation state: in a salt it's usually smaller, and in an alloy it also counts how the atoms share the space.", "Our own script averages the atoms' charges, and gives any maximum of the density on a bond between two like atoms of a non-metal or metalloid to those atoms.", "Electrons between the atoms, as in an electride, count as an atom's unless the density has a maximum there.", "The values leave out spin–orbit coupling."], "caution": "The crystal's structure or ground state is in some doubt; see the notes after the results.", "values": {"mean_charges_e": {"Ca": 1.42, "Pt": -1.68, "Al": 1.94}, "mean_basin_volumes_Å3": {"Ca": 13.0, "Pt": 28.2, "Al": 7.6}}, "structure": {"cell": {"a": 4.296, "c": 9.636}, "sites": [["Ca", "2c", "1/3", "2/3", 0.25], ["Pt", "4f", "1/3", "2/3", 0.5691], ["Al", "2a", 0, 0, 0]], "relaxed_in": "r²SCAN", "starting_structure": "a calculated one from the Alexandria database"}, "ground_state": {"method": "r²SCAN", "program": "our DFT code", "energy_above_hull_meV_per_atom": 130, "magnetic_order": "none"}, "notes_on_the_results": {"notes": ["The remaining notes are on the crystal's structure and ground state.", "The crystal lies 130 meV per atom above another structure of this formula, one from our own calculations in space group R-3m."]}, "run_times": {"this_property": ["Our DFT code, r²SCAN single point with Bader charges (8 atoms, 720 k-points): 19 s on 4 vCPUs (Intel Xeon)."]}}